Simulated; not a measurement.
{"formula": "SrY2O4", "space_group": "Cmcm", "property": "electronic permittivity and Born charges", "method": {"name": "HSE06 perturbation theory, with the ions held, on the structure from r²SCAN", "program": "dft", "known_error": "In our tests of HSE06 on 19 crystals without moments, the electronic permittivity was typically 2% from the measured one, and at worst 35% too low."}, "notes": ["Those differ slightly, which adds to the error of any difference between the runs, and can by itself fail a check.", "The indices and the reflectance, at normal incidence, hold well below the gap and above the vibrations, and the polarisability is by Clausius and Mossotti's relation. A single permittivity is a mean over directions, and the single index and the reflectance follow from the mean electronic permittivity. The principal indices are listed lowest first, and the birefringence is their spread.", "Tensors have x along a and y in the plane of a and b, and a Born tensor is that of the atom at its site's listed position, with a row for each direction of the field. An element's sites are numbered in the structure's order.", "The structure's stability wasn't tested in HSE06.", "The remaining notes are on the crystal's structure and ground state.", "The gap in r²SCAN is typically 20 to 30% too narrow, by our tests."], "caution": "Some of these results are doubtful; see the notes after them.", "structure": {"cell": {"a": 3.363, "b": 11.15, "c": 11.096}, "sites": [["Sr", "4c", 0, 0.1128, 0.25], ["Y", "8f", 0, 0.3669, 0.0727], ["O", "4a", 0, 0, 0], ["O", "4c", 0, 0.4545, 0.25], ["O", "8f", 0, 0.2645, 0.6087]], "relaxed_in": "r²SCAN", "starting_structure": "a calculated one from the Alexandria database"}, "values": {"electronic_permittivity": 3.64, "refractive_index": 1.91, "principal_refractive_indices": [1.87, 1.918, 1.935], "birefringence": 0.065, "reflectance_below_the_gap": 0.097, "electronic_polarisability_Å3_per_formula_unit": 11.6, "electronic_permittivity_tensor": [[3.74, 0, 0], [0, 3.68, 0], [0, 0, 3.5]], "born_charges_e": [{"site": "Sr", "mean": 2.48, "tensor": [[2.51, 0, 0], [0, 2.6, 0], [0, 0, 2.34]]}, {"site": "Y", "mean": 3.69, "tensor": [[3.86, 0, 0], [0, 3.68, 0.33], [0, 0.4, 3.52]]}, {"site": "O1", "mean": -2.48, "tensor": [[-2.92, 0, 0], [0, -2.64, 0.52], [0, 0.46, -1.9]]}, {"site": "O2", "mean": -2.5, "tensor": [[-1.92, 0, 0], [0, -2.39, 0], [0, 0, -3.19]]}, {"site": "O3", "mean": -2.44, "tensor": [[-2.7, 0, 0], [0, -2.46, 0], [0, 0.02, -2.15]]}]}, "ground_state": {"method": "r²SCAN", "program": "dft", "energy_above_hull_meV_per_atom": 32, "magnetic_order": "none"}, "notes_on_the_results": {"notes": ["The field's k-mesh was a little too coarse. So HSE06's response is corrected by two thirds of the change that r²SCAN shows from that mesh to a converged one, since HSE06's electronic permittivity changed by about that share in our tests. Uncorrected, the mean electronic permittivity is 3.61.", "The remaining notes are on the crystal's structure and ground state.", "The crystal lies 32 meV per atom above another structure of this formula, a measured one (COD 2002282) in space group Pnma."]}, "run_times": {"this_property": ["HSE06 single point (14 atoms, 12 k-points): 8 s on 16 vCPUs (AMD EPYC).", "HSE06 DFPT permittivity and Born charges with their ground state (14 atoms, 12 k-points): 4.8 min on 16 vCPUs (AMD EPYC).", "r²SCAN DFPT permittivity and Born charges with their ground state (14 atoms, 12 k-points): 56 s on 4 vCPUs (AMD EPYC).", "r²SCAN DFPT permittivity and Born charges with their ground state (14 atoms, 48 k-points, further k-points of its own for the field's response): 13 s on 16 vCPUs (AMD EPYC).", "Together these used 86 vCPU-minutes."]}}